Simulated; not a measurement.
{"formula": "Y3ScIn4", "space_group": "P4/mmm", "property": "a calculation that gave no result", "of": {"calculation": "a search for hops in a learned potential", "settings": {"ion": "In", "by": "vacancy"}}, "method": {"name": "a search for hops in a learned potential, for the crystal as relaxed in r²SCAN", "program": "UPET 0.3.1, and the DFT code"}, "notes": ["The remaining notes are on the crystal's structure and ground state.", "Another structure of this formula, one from Alexandria in space group P4/mmm too, with much the same sites, lies 6 meV per atom below the crystal."], "caution": "The crystal's structure or ground state is in some doubt; see the notes after the results.", "structure": {"cell": {"a": 3.666, "c": 15.133}, "sites": [["Y", "1a", 0, 0, 0], ["Y", "2g", 0, 0, 0.2595], ["Sc", "1b", 0, 0, 0.5], ["In", "2h", 0.5, 0.5, 0.1302], ["In", "2h", 0.5, 0.5, 0.3895]], "relaxed_in": "r²SCAN", "starting_structure": "a calculated one from the Alexandria database"}, "ground_state": {"method": "r²SCAN", "program": "dft", "energy_above_hull_meV_per_atom": 27, "magnetic_order": "none"}, "notes_on_the_results": {"notes": ["No barrier is given for In by vacancies, since the lowest path that was found between In's own sites needs a hop of 3.67 Å, while Sc's lie 3.09 Å from them, so that a cycle of jumps through those, which isn't tried, may be lower. So DFT had no sound path to calculate. The search ran in the learned potential PET-MAD, in a supercell of 72 atoms that repeats every 11.0 Å, with the crystal's lattice held. The vacancy and its saddles were then relaxed again in a cell of 288 atoms (21.7 Å), whose energies are given. In PET-MAD the perfect supercell is slightly unstable: relaxed from small random shifts, its atoms end up to 0.25 Å from their sites, and its energy falls by 2.2 meV per atom, or 0.15 eV in all. The hops are those of the distorted supercell, with one of each kind standing for the rest. The vacancy is lowest at In2. It is 0.12 eV higher at In1. Energies are counted from the vacancy's lowest form. The vacancy's lowest hops are one from In2 to In2, of 3.35 Å along c, with its saddle at 1.33 eV; one from In2 to In2, of 3.67 Å along a, at 1.52 eV (1.89 in the smaller cell); one from In1 to In1, of 3.67 Å along a, at 1.63 eV; one from In2 to In1, of 3.92 Å along c, at 1.75 eV (2.27 in the smaller cell); one from In1 to In1, of 3.94 Å along c, at 1.88 eV. Of 10 candidate hops, 5 were followed to a saddle. As the potential relaxes them, without DFT, the hops that it followed to a saddle cross the crystal in the ab plane at 1.52 eV, which fails a check and may be far off. That figure doesn't count as a value. Every barrier, place, length and energy here, but the perfect crystal's, comes from structures that the learned potential relaxed and DFT didn't. Within one search, any second potential only recalculates the energies, with no atom moved, and its figures aren't given here.", "The remaining notes are on the crystal's structure and ground state.", "Started from a learned potential's guess instead, DFT relaxes the crystal into another form, with space group P4/mmm and 25.28 Å³ per atom, which is 8 meV per atom lower."]}, "run_times": {"this_calculation": ["The learned potential PET-MAD, relaxations and nudged elastic bands for a vacancy's hops, then single points of the smaller cell in PET-OMat (71 atoms, at least 5 paths, minima and saddles relaxed again with 287 atoms): 7.9 min on 16 vCPUs (AMD EPYC)."]}}